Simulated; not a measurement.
{"formula": "La8Ru2Rh3", "space_group": "C2/m", "property": "Mössbauer parameters", "of": {"nucleus": "99Ru"}, "method": {"name": "r²SCAN", "program": "dft", "known_error": "In our tests its isomer shifts missed 11 measured ones by 0.06 mm/s on average, of a range of 1.9."}, "notes": ["The parameters are for atoms at rest. Velocities are for the γ ray of 89.4 keV. The coupling is eQVzz, for the excited level's tabulated quadrupole moment Q of +231 mb (Stone, IAEA, INDC(NDS)-0833, 2021).", "The isomer shift is against Ru metal, from the density at the nucleus by a straight line that is fitted to the measured shifts of 11 sites. Four of those are complex ions, which we calculated in salts of our own choice. We haven't compared this nucleus's calculated couplings with measured ones."], "structure": {"cell": {"a": 14.463, "b": 8.345, "c": 6.924, "beta": 110.69}, "sites": [["La", "4i", 0.1235, 0, 0.7465], ["La", "4i", 0.3743, 0, 0.2805], ["La", "8j", 0.1279, 0.2447, 0.2593], ["Ru", "4i", 0.2629, 0, 0.5701], ["Rh", "2a", 0, 0, 0], ["Rh", "4h", 0, 0.2577, 0.5]], "relaxed_in": "r²SCAN", "starting_structure": "a calculated one from the Alexandria database"}, "values": {"sites": {"Ru": {"isomer_shift_mm_per_s": 0.16, "quadrupole_coupling_mm_per_s": -0.38, "Vzz_1e21_V_per_m2": -4.93, "asymmetry": 0.14, "Vzz_axis": "at 61° to its shortest bond (to La)"}}}, "ground_state": {"method": "r²SCAN", "program": "dft", "energy_above_hull_meV_per_atom": 52, "magnetic_order": "none"}, "notes_on_the_results": {"notes": ["By Löwdin's projections, Ru's d orbitals hold 7.62 electrons, and dxy + dx²−y² − (dxz + dyz)/2 − dz² is −0.03, with z along the axis of Vzz. These counts move charge from anions to cations, so they compare only between sites with like neighbours, and to about 0.03 electron. A positive imbalance makes Vzz more positive, but uneven p orbitals, which aren't counted, often outweigh it."]}, "run_times": {"this_property": ["r²SCAN single point with electric field gradients, 2 runs (13 atoms): 18 s (216 k-points) and 37 s (512 k-points) on 16 vCPUs (AMD EPYC).", "r²SCAN single point (13 atoms, 216 k-points): 29 s on 16 vCPUs (AMD EPYC).", "Together these used 22 vCPU-minutes."]}}